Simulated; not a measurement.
{"formula": "LiFeAsO4", "space_group": "Pnma", "property": "magnetic ordering temperature, exchange couplings and magnons", "method": {"name": "r²SCAN+U (U = 2.5 eV on Fe) fit to collinear orders' energies, with a classical Monte Carlo", "program": "The DFT code and UppASD 6.0.2", "known_error": "On oxides and fluorides with a U it was mostly too low, and came within a quarter of the measured ordering temperature for 7 of 9 in our first test but only 1 of 11 in a second, where it gave 0.1 to 2 times the measured one, and it was far too high for a ferromagnetic iodide."}, "notes": ["The couplings are from the energies of collinear orders, with the relaxed crystal held. 15 runs were made, in cells of up to 56 atoms. The k-meshes have 16 to 36 points.", "The magnons are from linear spin-wave theory without anisotropy.", "The Curie–Weiss temperature is much rougher than an ordering temperature, and can have the wrong sign where couplings compete.", "A coupling's neighbours are the number of such pairs that an atom of its first site has, on average.", "With the same couplings, quantum spins S would have mean-field and Curie–Weiss temperatures (S + 1)/S times as large as these classical ones.", "With a U the couplings and magnons may still be too strong. Classical spins order too low, which can hide that in the temperature.", "The remaining notes are on the crystal's structure and ground state.", "In our tests on oxides, the gap in r²SCAN with a U missed measured ones by 0.5 eV on average, and was about as often too wide as too narrow.", "r²SCAN+U can choose the wrong magnetic order, or give one to a crystal that really has none."], "values": {"neel_temperature_K": 32, "mean_field_temperature_K": 48, "curie_weiss_temperature_K": -61, "model_keeps_the_order": true, "magnon_bandwidth_meV": 7.0, "fastest_magnon_speed_km_per_s": 2.3, "mean_spins_with_what_they_induce_μB": {"Fe": 4.0}, "chief_couplings": [{"pair": "Fe–Fe", "distance_Å": 3.94, "neighbours": 4, "spins": "opposed", "J_meV": -2.91}, {"pair": "Fe–Fe", "distance_Å": 4.87, "neighbours": 2, "spins": "parallel", "J_meV": -0.05}, {"pair": "Fe–Fe", "distance_Å": 5.61, "neighbours": 2, "spins": "opposed", "J_meV": -1.19}, {"pair": "Fe–Fe", "distance_Å": 5.76, "neighbours": 2, "spins": "parallel", "J_meV": 0.07}, {"pair": "Fe–Fe", "distance_Å": 5.9, "neighbours": 2, "spins": "parallel", "J_meV": -0.02}, {"pair": "Fe–Fe", "distance_Å": 6.08, "neighbours": 2, "spins": "parallel", "J_meV": -0.87}, {"pair": "Fe–Fe", "distance_Å": 6.62, "neighbours": 2, "spins": "opposed", "J_meV": -0.04}]}, "structure": {"cell": {"a": 10.591, "b": 6.082, "c": 4.872}, "sites": [["Li", "4a", 0, 0, 0], ["Fe", "4c", 0.2223, 0.25, 0.4836], ["As", "4c", 0.4069, 0.25, 0.9327], ["O", "4c", 0.0521, 0.25, 0.7124], ["O", "4c", 0.407, 0.25, 0.2767], ["O", "8d", 0.1692, 0.5335, 0.2823]], "relaxed_in": "r²SCAN+U (U = 2.5 eV on Fe)", "starting_structure": "a calculated one from the Materials Project"}, "ground_state": {"method": "r²SCAN+U", "program": "dft", "energy_above_hull_meV_per_atom": 7, "magnetic_order": "antiferromagnetic"}, "notes_on_the_results": {"notes": ["They are fitted to E = −Σ J e·e over pairs of unit vectors, so a positive J favours parallel spins. There are 7 couplings, out to 6.6 Å, which take in those of longer bonds. The fit misses the energies by 0.01 meV per spin, where those energies span 14 meV per spin.", "All of one atom's couplings add up to: Fe +12.4 meV. In such a sum each counts as positive where it favours this order. In the model, parallel spins lie 14 meV per spin above this order, with the structure held.", "In the model this order is stable against every small turn, so no spiral, canting or other order lies lower."]}, "run_times": {"this_property": ["r²SCAN+U single point, 3 runs (28 atoms, 36 k-points, spin-polarised): 28 to 48 s each on 4 vCPUs (AMD EPYC), summing to 1.9 min.", "r²SCAN+U single point, 12 runs (spin-polarised): from 13 s (28 atoms, 36 k-points) to 56 s (56 atoms, 16 k-points) on 16 vCPUs, summing to 5.2 min.", "UppASD, classical Heisenberg Monte Carlo temperature scan with the model's ground state and spin waves (4 spins and 32 couplings per cell, supercells of some thousands of spins): 32 s on 16 vCPUs (AMD EPYC).", "Together these used 1.7 vCPU-hours."]}}